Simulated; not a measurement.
{"formula": "LiAc3Fe2O9", "space_group": "P-3m1", "property": "magnetic ground state among collinear orders", "method": {"name": "r²SCAN+U (U = 2.5 eV on Fe)", "program": "dft", "known_error": "On oxides and halides with a U in our tests, it told rightly whether a magnet has a net moment or is an antiferromagnet in 158 of 184, missed measured ordered moments by 0.3 μB on average, and gave an order to 10 of 11 that really have none."}, "notes": ["The moments are spins alone, and a site's is that within a sphere whose radius is about 0.4 of its atom's shortest bond.", "A label such as O2 counts that element's sites, in the structure's order.", "The values with spin–orbit coupling rest on a further run, with no atom moved and the spins started along c. All the others leave it out.", "The polarisation is averaged over about 0.1 eV."], "caution": "Some of these results are doubtful; see the notes after them.", "structure": {"cell": {"a": 5.551, "c": 6.812}, "sites": [["Li", "1a", 0, 0, 0], ["Fe", "2d", "1/3", "2/3", 0.329], ["Ac", "1b", 0, 0, 0.5], ["Ac", "2d", "1/3", "2/3", 0.844], ["O", "3f", 0.5, 0, 0.5], ["O", "6i", 0.1718, 0.8282, 0.1754]], "relaxed_in": "r²SCAN+U (U = 2.5 eV on Fe)", "starting_structure": "a calculated one from the Alexandria database"}, "values": {"magnetic_order": "ferromagnetic", "kind_of_order_is_decided_in_this_method": true, "net_moment_μB_per_formula_unit": 8.0, "magnetisation_T": 0.51, "site_moments_μB": {"Fe": 3.38, "O2": 0.08}, "spin_polarisation_at_fermi_level_percent": 100, "whole_band_gap_of_the_insulating_spin_eV": 2.3, "with_spin_orbit": {"sizes_of_spin_moments_μB": {"Fe": 3.38}, "net_spin_moment_μB_per_formula_unit": 7.99}, "without_it_on_the_same_k_points": {"sizes_of_spin_moments_μB": {"Fe": 3.38}, "net_spin_moment_μB_per_formula_unit": 8.0}, "list_of_orders": [{"order": "parallel spins", "energy_meV_per_magnetic_atom": 0}, {"order": "spins opposed in none of the Fe–Fe pairs at 3.96 Å and all at 5.51 Å", "energy_meV_per_magnetic_atom": 3.2}, {"order": "spins opposed in 1/6 of the Fe–Fe pairs at 3.96 Å and 1/3 at 5.51 Å", "energy_meV_per_magnetic_atom": 41}, {"order": "spins opposed in 1/3 of the Fe–Fe pairs at 3.96 Å and 1/3 at 5.51 Å", "energy_meV_per_magnetic_atom": 79}, {"order": "spins opposed in all of the Fe–Fe pairs at 3.96 Å and none at 5.51 Å", "energy_meV_per_magnetic_atom": 272}]}, "ground_state": {"method": "r²SCAN+U", "program": "dft", "energy_above_hull_meV_per_atom": 29}, "notes_on_the_results": {"notes": ["By their coarse meshes of k-points, the list's energies can be several meV off.", "The pairs that O bridges at over 140° are Fe–O–Fe at 3.96 Å (180°).", "This is the lowest state found from ten collinear starts. The list's distances and energies, per Fe, are from rougher runs with fewer k-points, on the structure relaxed from parallel spins. With the full k-points, and relaxed only where that promised a gain, the best other state lies 5.2 meV per Fe higher. The list leaves out further states, from +84 up.", "The Fe ions lie on a symmetry axis and, by a rough count from the net moment, may have their d level partly filled, and no run started from a Jahn–Teller distortion that alternates from ion to ion. So r²SCAN+U could have missed a gap that needs such a distortion, or an order of the orbitals or charges.", "The electrons with a U may settle in several states, and this is the lowest that a search found in this cell.", "It is a half-metal, with its gap in the minority spin.", "The crystal comes out as a metal with its U, which suits insulators: a U favours moments, and an order of charges or orbitals that would open a gap can be missed."]}}